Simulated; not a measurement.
{"formula": "Co2SbAs", "space_group": "Pmmn", "property": "magnetic ground state among collinear orders", "method": {"name": "r²SCAN", "program": "dft", "known_error": "On metals of V to Ni other than oxides and halides in our tests, it told rightly whether a magnet has a net moment or is an antiferromagnet in 82 of 96, made strong magnets' net moments 14% too large on average, and gave moments to 13 of 22 that have no magnetic order. Its competing phases and elements may have used any of our builds. Put on one zero, their energies agreed within 0.13 meV per atom in nine of ten, but about one magnetic run in fifty ended in another state."}, "notes": ["The moments are spins alone, and a site's is that within a sphere whose radius is about 0.4 of its atom's shortest bond.", "The values with spin–orbit coupling rest on a further run, with no atom moved and the spins started along c. All the others leave it out.", "r²SCAN puts the magnetic metals Cr, Fe and Co too low in energy beside many of their compounds, so one that has been made can seem unstable, most of all where that element is among its competing phases.", "Plain r²SCAN's moments in the antiferromagnetic metals that we tested were about right where the measured ones are large, but 1 to 2 μB too high where those are about 2 μB or less. Plain r²SCAN also gives moments, small or large, to many metals that have no magnetic order."], "caution": "Some of these results are doubtful; see the notes after them.", "structure": {"origin_choice": 2, "cell": {"a": 3.708, "b": 5.106, "c": 6.367}, "sites": [["Co", "4e", 0.25, 0.0055, 0.2238], ["Sb", "2a", 0.25, 0.25, 0.5844], ["As", "2b", 0.25, 0.75, 0.9148]], "relaxed_in": "r²SCAN", "starting_structure": "a calculated one from the Open Quantum Materials Database"}, "values": {"magnetic_order": "antiferromagnetic", "kind_of_order_is_decided_in_this_method": true, "net_moment_μB_per_formula_unit": 0.0, "site_moments_μB": {"Co": [0.61, -0.61]}, "with_spin_orbit": {"sizes_of_spin_moments_μB": {"Co": 0.62}}, "without_it_on_the_same_k_points": {"sizes_of_spin_moments_μB": {"Co": 0.62}}, "list_of_orders": [{"order": "the ground state's order (spins opposed in all of the Co–Co pairs at 2.49 Å and half at 3.39 Å)", "energy_meV_per_magnetic_atom": -6.3}, {"order": "spins opposed in all of the Co–Co pairs at 2.49 Å and all at 3.39 Å", "energy_meV_per_magnetic_atom": -4.9}, {"order": "no moments", "energy_meV_per_magnetic_atom": 0}]}, "ground_state": {"method": "r²SCAN", "program": "dft", "energy_above_hull_meV_per_atom": 64}, "notes_on_the_results": {"notes": ["By their coarse meshes of k-points, the list's energies can be several meV off.", "Learned potentials relaxed some other structures of this formula and put them higher, and DFT didn't calculate them, so one may still be lower.", "Spins are opposed in all of the Co–Co pairs at 2.50 Å and in all at 2.61 Å. DFT often gives a metal weak moments that the real one lacks, so this one's may not be real.", "This is the lowest state found from 19 collinear starts. The list's distances and energies, per Co, are from rougher runs with fewer k-points, on the structure relaxed from parallel spins. With the two compared states relaxed and with the full k-points, this state lies 6.6 meV per Co below the state without moments.", "In its magnetic order, a distortion strains the crystal by up to 0.2%, which is averaged out in the structure that is given."]}}